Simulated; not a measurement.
{"formula": "Sn3GeO8", "space_group": "Immm", "property": "a calculation that gave no result", "of": {"calculation": "a search for hops in a learned potential", "settings": {"ion": "Sn", "by": "interstitial"}}, "method": {"name": "a search for hops in a learned potential, for the crystal as relaxed in r²SCAN", "program": "UPET 0.3.1, and the DFT code"}, "notes": ["The remaining notes are on the crystal's structure and ground state.", "The gap of an oxide of Zn, Cd, In or tetravalent Sn in r²SCAN is often half the real one."], "caution": "Some of these results are doubtful; see the notes after them.", "structure": {"cell": {"a": 6.239, "b": 6.609, "c": 6.627}, "sites": [["Sn", "2a", 0, 0, 0], ["Sn", "4f", 0.2494, 0.5, 0], ["Ge", "2b", 0, 0.5, 0.5], ["O", "4g", 0, 0.3028, 0], ["O", "4h", 0, 0.2028, 0.5], ["O", "8m", 0.2675, 0, 0.1874]], "relaxed_in": "r²SCAN", "starting_structure": "an ordered model of a disordered alloy, made by putting other elements into a structure from the Materials Project or the Crystallography Open Database and relaxing it with the learned potential PET-OMat"}, "ground_state": {"method": "r²SCAN", "program": "dft", "energy_above_hull_meV_per_atom": 35, "magnetic_order": "none"}, "notes_on_the_results": {"notes": ["No barrier is given for interstitial Sn, since the search in the learned potential failed to reach the saddle of a hop that may decide the barrier, and a second search, in PET-OMat, gave no sound path either. So DFT had no sound path to calculate. The search ran in the learned potential PET-MAD, in a supercell of 48 atoms that repeats every 9.1 Å, with the crystal's lattice held. The interstitial and its saddles were then relaxed again in a cell of 288 atoms (15.6 Å), whose energies are given. The potential has no notion of charge. The interstitial can rest in several forms. Form A is at (0.00, 0.37, 0.33), with 4 O at 1.98 to 2.09 Å and 1 Ge at 2.38 Å. Form B, which is 1.32 eV higher, is a pair of Sn atoms 2.56 Å apart that share one Sn2 site. Form C, which is 0.44 eV higher, is a pair of Sn atoms 2.54 Å apart that share one Sn1 site. Form D, which is 0.12 eV higher, is at (0.00, 0.19, 0.20), with 6 O at 2.03 to 2.36 Å and 1 Sn at 2.56 Å. Energies are counted from the interstitial's lowest form. The interstitial's lowest hops are one from form A to form D, of 1.42 Å, with its saddle at 0.26 eV (2.54 in the smaller cell); one from form B to form B, in which the interstitial only turns in place, 2 atoms moving by 1.41 and 1.40 Å, at 1.41 eV (2.57 in the smaller cell); one from form B to form B, in which 3 atoms move together, by 2.77, 1.30 and 1.29 Å, at 2.21 eV in the smaller cell; one from form A to form B, in which 2 atoms move together, by 2.27 and 1.29 Å, at 2.39 eV in the smaller cell; one from form D to form C, of 1.25 Å in the bc plane, at 2.42 eV in the smaller cell. A saddle that is given only for the smaller cell couldn't be followed into the larger. Of 30 candidate hops, 9 were followed to a saddle, and 1 of those proved to be several hops in a row. As the potential relaxes them, without DFT, the hops that it followed to a saddle cross the crystal along a at 2.39 eV, which fails a check and may be far off. That figure doesn't count as a value. Halfway along, and roughly relaxed by the potential in the smaller cell, 2 hops whose saddles weren't reached lie at 0.86 eV (though its saddle is probably over 1.06) and 1.53 eV. The search broke down there, so that is no result. Their bands had their highest images at 1.44 eV and 36.34 eV when given up, which is no result either. The search was then repeated with PET-OMat as the potential. As the potential relaxes them, without DFT, the hops that it followed to a saddle cross the crystal along b at 0.95 eV, which fails a check and may be far off. That figure doesn't count as a value. Halfway along, and roughly relaxed by the potential in the smaller cell, one hop whose saddle wasn't reached lies at 1.24 eV. The search broke down there, so that is no result. Its band had its highest image at 29.35 eV when given up, which is no result either. Every barrier, place, length and energy here, but the perfect crystal's, comes from structures that the learned potential relaxed and DFT didn't. Fixed settings of the search for hops, unless a run says otherwise: BFGS relaxes the defect's forms to 0.015 eV/Å or for 150 steps, whichever comes first. A band starts with 5 to 9 images between its ends, and has springs of 1 eV/Å² and the improved tangent. FIRE moves it to 0.3 eV/Å or for 25 steps, and then, with its top image climbing and looser limits for the others, to 0.04 eV/Å or for 80 steps. A band that passes a resting place is split there. A top image that hasn't settled is then moved on its own, by BFGS. A hop is given up if its ends relax to other places, if over 0.12 eV/Å is left on its top image, or if an atom jumps over 2.2 Å between images. In a larger cell BFGS relaxes each form and saddle to 0.01 eV/Å or for 110 steps, with a saddle kept from moving along its band. Any band still running 120 minutes into the search is stopped, and so is any relaxation at 180 minutes. Within one search, any second potential only recalculates the energies, with no atom moved, and its figures aren't given here.", "In hindsight, the atoms don't move in step in the hop whose moves are 2.77, 1.30 and 1.29 Å, though they're said to move together. At the top of its path, at least one of them has under a third of the fastest one's pace, for the length of its move."]}, "run_times": {"this_calculation": ["The learned potential PET-MAD, relaxations and nudged elastic bands for an interstitial's hops (49 atoms, at least 9 paths, minima and saddles relaxed again with 289 atoms): 87 min on 16 vCPUs (Intel Xeon).", "The learned potential PET-OMat, relaxations and nudged elastic bands for an interstitial's hops (49 atoms, at least 9 paths, minima and saddles relaxed again with 289 atoms): 89 min on 16 vCPUs (AMD EPYC).", "Together these used 47 vCPU-hours."]}}